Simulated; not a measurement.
{"formula": "BaAl2O4", "space_group": "P6_322", "property": "effective masses", "method": {"name": "r²SCAN without spin–orbit coupling or phonons, as the bare bands' conductivity masses, averaged over each edge's carriers at 300 K", "program": "The DFT code and BoltzTraP2 26.3.1", "known_error": "We have no test on bands as narrow as its holes', whose masses depend strongly on the functional, and whose real carriers often hop as small polarons, while in our tests the electrons' masses of 12 semiconductors were 8% off HSE06's."}, "notes": ["A carrier's mass is the harmonic mean over directions.", "The distance to the next band is the least at one k-point, among the states within 0.1 eV of the edge.", "Coordinates of k are in the reciprocal axes of the conventional cell.", "The remaining notes are on the crystal's structure and ground state.", "The gap in r²SCAN is typically 20 to 30% too narrow, by our tests."], "structure": {"cell": {"a": 5.204, "c": 8.895}, "sites": [["Ba", "2b", 0, 0, 0.25], ["Al", "4f", "1/3", "2/3", 0.0541], ["O", "2c", "1/3", "2/3", 0.25], ["O", "6g", 0.6464, 0, 0]], "relaxed_in": "r²SCAN", "starting_structure": "a calculated one from the Materials Project"}, "values": {"electron_mass_mₑ": 0.47, "electron_masses_by_direction_mₑ": {"in the ab plane": 0.46, "along c": 0.51}, "electron_density_of_states_mass_mₑ": 0.46, "effective_density_of_conduction_states_at_300_K_per_cm3": 7.9e+18, "conduction_bottom_at": "Γ", "distance_to_the_next_conduction_band_eV": 1.37, "hole_mass_mₑ": 4.1, "hole_masses_by_direction_mₑ": {"in the ab plane": 19, "along c": 1.6}, "hole_density_of_states_mass_mₑ": 12, "effective_density_of_valence_states_at_300_K_per_cm3": 1.1e+21, "valence_top_at": "near k = (0.35, 0.3, 0)", "distance_to_the_next_valence_band_eV": 0.0}, "ground_state": {"method": "r²SCAN", "program": "dft", "energy_above_hull_meV_per_atom": 0, "magnetic_order": "none"}, "notes_on_the_results": {"notes": ["The remaining notes are on the crystal's structure and ground state.", "The crystal's relaxation began in space group C2 with 14 atoms in the primitive cell, and ended within 0.03 Å of the higher symmetry of space group P6_322."]}, "run_times": {"this_property": ["r²SCAN single point with band energies, 5 runs (14 atoms, 50 k-points): from 11 s (bands at 78 k-points) to 18 s (bands at 320 k-points) on 16 vCPUs (AMD EPYC), summing to 74 s.", "r²SCAN single point with band energies (14 atoms, 50 k-points, bands at 1 k-point): 9 s on 4 vCPUs (AMD EPYC).", "BoltzTraP2, band interpolation and Boltzmann transport (14 atoms, 5 bands, 594 irreducible k-points): 7 s on 4 vCPUs (AMD EPYC).", "Together these used 21 vCPU-minutes."]}}